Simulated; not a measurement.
{"formula": "ZnSe", "space_group": "F-43m", "property": "the electronic permittivity and Born charges in a chosen functional, on the same structure", "method": {"name": "the electrons' response, starting from the crystal as relaxed in r²SCAN", "program": "our DFT code", "settings": {"functional": "hse06"}, "run_in": "HSE06", "as_run": ["Our DFT code calculated the response to a field by perturbation theory in HSE06, on the structure from r²SCAN."], "by_quantity": ["birefringence: HSE06, on the structure from r²SCAN, of the electrons alone, at long wavelengths; in size", "electronic permittivity: HSE06, on the structure from r²SCAN", "refractive index: HSE06, on the structure from r²SCAN, of the electrons alone, at long wavelengths"], "in_general": "Perturbation theory in the chosen functional, with no U, gives the electrons' response to a uniform field, with local fields and exchange and correlation. The structure and magnetic order stay the ground state's, so a difference between functionals is the electrons' alone. Against about 20 crystals' measurements, the mean permittivity in PBEsol was typically 10% high, in r²SCAN 4% high and in HSE06 2% off, more at narrow gaps. Our DFT code, or in a repeat VASP, gives the permittivity and the Born charges, and our own scripts impose the crystal's symmetry and the charges' sum rule, and take square roots for the indices."}, "notes": ["Our DFT code calculated the response to a field by perturbation theory in HSE06, on the structure from r²SCAN."], "structure": {"cell": {"a": 5.666}, "sites": [["Zn", "4a", 0, 0, 0], ["Se", "4c", 0.25, 0.25, 0.25]], "relaxed_in": "r²SCAN", "starting_structure": "a measured one from the Crystallography Open Database"}, "values": {"electronic_permittivity_in_HSE06": 6.03, "refractive_index_in_HSE06": 2.456, "birefringence_in_HSE06": 0}, "notes_on_the_results": {"notes": ["Electronic permittivity ε∞, with the ions held: 6.03. Well below the gap and above the vibrations, the mean gives a refractive index of 2.456.", "Born charges in e, as means over directions: Zn +2.06, Se −2.06."]}, "run_times": {"this_calculation": ["Our DFT code, HSE06 single point (2 atoms, 5×5×5 k-mesh): 3 s on 16 vCPUs (Intel Xeon).", "Our DFT code, HSE06 DFPT permittivity and Born charges with their ground state (2 atoms, 5×5×5 k-mesh, 6×6×6 k-mesh for the field's response in a reduced basis, 3×3×3 k-mesh for the exact exchange in that response): 27 s on 16 vCPUs (Intel Xeon).", "Together these used 8.0 vCPU-minutes."]}}